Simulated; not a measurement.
{"formula": "CdNiIO6", "space_group": "P-31c", "property": "orbital make-up of the electronic states", "method": {"name": "r²SCAN, with Löwdin's projections of the states", "program": "our DFT code", "known_error": "In our tests on 61 crystals, our DFT code and VASP agreed within 0.05 eV on a centre and 1 point on a share nine times in ten, but another choice of orbitals often changes a share by 10 to 60% of itself, and typically moves a centre by 0.1 eV, or by 0.3 for an early metal's d and 0.7 for a metal's p."}, "notes": ["Our DFT code projects the states on free atoms' orbitals, made orthogonal by Löwdin's method, and our own script averages over energy, so counts and shares are approximate.", "A shell's centre is the mean energy of the middle 80% of its filled states, over all its element's atoms, and its marks are the means around their 10% and 90% points. Its count includes its share of the bonds, so a formally empty shell has one too.", "What a shell has below the lowest energy that is counted, as in the 2s bands of N, O and F, is left out, so its count can be short.", "In our tests against measurement (in arXiv:1505.05245 and arXiv:2007.11150), r²SCAN put the d states of Zn and Cd 1.6 to 3.2 eV too high.", "Energies are from the valence-band top, and states are counted down to −12 eV, or −17 for Cd 4d. A shell may have gaps between its marks, so its centre is a mean and needn't be a level. Weight in a distant band can pull a mark far out, and the centre too.", "The shares of the highest filled and the lowest empty state are means over any states that are degenerate with them. Those within 0.3 eV can differ, since a flatter band nearby can outweigh that state.", "The rest of the states lies in shells that aren't named, such as most elements' outer s, or in no orbital, as between the atoms. Most metals' empty p shells aren't projected on, so their neighbours' counts and shares take in part of that weight.", "These states are calculated without spin–orbit coupling, which would split I 5p.", "The remaining notes are on the crystal's structure and ground state.", "r²SCAN can choose the wrong magnetic order, or give one to a crystal that really has none."], "caution": "The crystal's structure or ground state is in some doubt; see the notes after the results.", "structure": {"cell": {"a": 5.04, "c": 9.725}, "sites": [["Cd", "2b", 0, 0, 0], ["Ni", "2c", "1/3", "2/3", 0.25], ["I", "2d", "2/3", "1/3", 0.25], ["O", "12i", 0.008, 0.3725, 0.6415]], "relaxed_in": "r²SCAN", "starting_structure": "a calculated one from the Alexandria database"}, "values": {"filled_shells": {"Cd 4d": {"electrons_per_atom": 9.9, "centre_eV": -6.93, "lower_mark_eV": -7.8, "upper_mark_eV": -5.2}, "Ni 3d": {"electrons_per_atom": 8.1, "centre_eV": -2.62, "lower_mark_eV": -5.3, "upper_mark_eV": -0.8}, "I 5p": {"electrons_per_atom": 1.4, "centre_eV": -7.19, "lower_mark_eV": -8.1, "upper_mark_eV": -4.4}, "O 2p": {"electrons_per_atom": 5.0, "centre_eV": -3.65, "lower_mark_eV": -7.2, "upper_mark_eV": -1.4}}, "shares_within_0.3_eV_of_the_valence_band_top_percent": {"O 2p": 58, "Ni 3d": 37, "Cd 4d": 1, "I 5p": 1, "the rest": 3}, "shares_within_0.3_eV_of_the_conduction_band_bottom_percent": {"O 2p": 48, "Ni 3d": 45, "I 5p": 1, "the rest": 5}, "shares_of_the_highest_filled_state_percent": {"O 2p": 60, "Ni 3d": 36, "Cd 4d": 2, "the rest": 2}, "shares_of_the_lowest_empty_state_percent": {"Ni 3d": 47, "O 2p": 46, "I 5p": 2, "the rest": 5}}, "ground_state": {"method": "r²SCAN", "program": "our DFT code", "energy_above_hull_meV_per_atom": 0, "magnetic_order": "antiferromagnetic", "kind_of_order_is_decided_in_this_method": false}, "notes_on_the_results": {"notes": ["The remaining notes are on the crystal's structure and ground state.", "In its magnetic order, a distortion strains the crystal by up to 2.0% and shifts atoms by up to 0.08 Å, which is averaged out in the structure that is given.", "Without a U, the gap in r²SCAN of a compound with moments on an open d shell can be several times too narrow."]}, "run_times": {"this_property": ["Our DFT code, r²SCAN single point with density of states (36 atoms, 72 k-points, 504-point k-mesh for the density of states, spin-polarised): 9.7 min on 16 vCPUs (Intel Xeon)."]}}